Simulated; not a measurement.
{"formula": "Sc3CuSi3", "space_group": "C2/m", "property": "orbital make-up of the electronic states", "method": {"name": "r²SCAN, with Löwdin's projections of the states", "program": "our DFT code", "known_error": "In our tests on 61 crystals, our DFT code and VASP agreed within 0.05 eV on a centre and 1 point on a share nine times in ten, but another choice of orbitals often changes a share by 10 to 60% of itself, and typically moves a centre by 0.1 eV, or by 0.3 for an early metal's d and 0.7 for a metal's p."}, "notes": ["Our DFT code projects the states on free atoms' orbitals, made orthogonal by Löwdin's method, and our own script averages over energy, so counts and shares are approximate.", "A shell's centre is the mean energy of the middle 80% of its filled states, over all its element's atoms, and its marks are the means around their 10% and 90% points. Its count includes its share of the bonds, so a formally empty shell has one too.", "Energies are from the Fermi level, and states are counted down to −12 eV, or −17 for Sc 3d and Si 3p. A shell may have gaps between its marks, so its centre is a mean and needn't be a level. Weight in a distant band can pull a mark far out, and the centre too.", "Densities of states are of both spins, and are converged to about 5%, except beside narrow peaks and in dips. Those at the Fermi level are averaged over about 0.1 eV, so beside a steep edge they take in its tail.", "The rest of the states lies in shells that aren't named, such as most elements' outer s, or in no orbital, as between the atoms. Most metals' empty p shells aren't projected on, so their neighbours' counts and shares take in part of that weight.", "The d shell of Sc is wide enough to take in part of the neighbours' states, so its weight in the filled states and at the Fermi level can be too high."], "structure": {"cell": {"a": 9.844, "b": 4, "c": 12.867, "beta": 110.26}, "sites": [["Sc", "4i", 0.0279, 0, 0.3785], ["Sc", "4i", 0.1026, 0, 0.9233], ["Sc", "4i", 0.2413, 0, 0.2229], ["Cu", "4i", 0.2582, 0, 0.6015], ["Si", "4i", 0.3699, 0, 0.4528], ["Si", "4i", 0.3834, 0, 0.9241], ["Si", "4i", 0.4673, 0, 0.7679]], "relaxed_in": "r²SCAN", "starting_structure": "a calculated one from the Alexandria database"}, "values": {"filled_shells": {"Sc 3d": {"electrons_per_atom": 2.0, "centre_eV": -2.01, "lower_mark_eV": -6.2, "upper_mark_eV": -0.3}, "Cu 3d": {"electrons_per_atom": 9.7, "centre_eV": -4.1, "lower_mark_eV": -5.0, "upper_mark_eV": -2.9}, "Si 3p": {"electrons_per_atom": 3.3, "centre_eV": -3.32, "lower_mark_eV": -6.7, "upper_mark_eV": -1.2}}, "states_at_the_fermi_level_per_eV_per_atom": 0.45, "mean_states_per_eV_per_atom_in_ranges_from_the_fermi_level": {"−1.5 to 0 eV": 0.41, "−0.3 to 0 eV": 0.37, "0 to 0.3 eV": 0.65, "0 to 1.5 eV": 0.5}, "shares_at_the_fermi_level_percent": {"Sc 3d": 72, "Si 3p": 14, "Cu 3d": 3, "the rest": 12}, "states_at_the_fermi_level_per_eV_per_atom_of_its_element": {"Sc 3d": 0.75, "Cu 3d": 0.091, "Si 3p": 0.14}}, "ground_state": {"method": "r²SCAN", "program": "our DFT code", "energy_above_hull_meV_per_atom": 13, "magnetic_order": "none"}, "notes_on_the_results": {"notes": ["Within 1.5 eV of the Fermi level the density of states, per eV and atom and averaged over about 0.1 eV, is highest (0.69) at +0.15 eV. Within 1.5 eV of the Fermi level it is lowest (0.30) at −1.45 eV."]}, "run_times": {"this_property": ["Our DFT code, r²SCAN single point with density of states (14 atoms, 10×10×10 k-mesh, 18×18×18 k-mesh for the density of states): 3.4 min on 16 vCPUs (AMD EPYC)."]}}